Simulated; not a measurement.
{"formula": "K3USb2Se6", "space_group": "C2/m", "property": "effective masses", "method": {"name": "r²SCAN+rVV10 without spin–orbit coupling or phonons, as the bare bands' conductivity masses, averaged over each edge's carriers at 300 K", "program": "The DFT code and BoltzTraP2 26.3.1", "known_error": "We have no test on magnets or on bands as narrow as its holes', whose masses depend strongly on the functional, and whose real carriers often hop as small polarons."}, "notes": ["A carrier's mass is the harmonic mean over directions.", "The distance to the next band is the least at one k-point, among the states within 0.1 eV of the edge.", "The masses are averaged over magnetic domains.", "The moments are held in their order, which a real crystal may have lost at 300 K. Another order, even of nearly the same energy, can halve or double a heavy mass.", "Values are capped at 50 mₑ. A heavier mass is only rough, and the interpolation's noise can make it far too light.", "In reality an actinide's 5f bands are much changed by spin–orbit coupling and by correlation, which are left out, so the figures for any edge that is made of them are only a rough guide.", "The remaining notes are on the crystal's structure and ground state.", "A partly filled 5f shell has several states in r²SCAN, and a calculation can end in one that is up to 0.1 eV per atom above the lowest, with another gap and another ranking of the magnetic orders.", "The ground state's moments on uranium are the spins alone, without the orbital moments that spin–orbit coupling brings. The real moments on uranium, and their order, may be quite different, or they may vanish.", "r²SCAN puts the filled 5f levels of uranium too high and the empty ones too low, so the real gap may be much wider than r²SCAN's.", "The ground state's band edges weren't searched for again with spin–orbit coupling, so its gap with that may be too wide. The ground state's two gaps alone don't show whether spin–orbit coupling has inverted the bands.", "With spin–orbit coupling a gap in r²SCAN+rVV10 is usually too narrow, unless the bands are inverted, so it needn't be nearer the real one than the gap without.", "r²SCAN+rVV10 can choose the wrong magnetic order, or give one to a crystal that really has none."], "caution": "Some of these results are doubtful; see the notes after them.", "values": {"electron_mass_mₑ": 0.73, "electron_masses_by_direction_mₑ": {"along a": 0.49, "along b": 0.5, "normal to the ab plane": 14}, "electron_density_of_states_mass_mₑ": 1.2, "effective_density_of_conduction_states_at_300_K_per_cm3": 3.5e+19, "distance_to_the_next_conduction_band_of_its_spin_eV": 0.33, "hole_mass_mₑ": 48, "hole_masses_by_direction_mₑ": {"along b": 30, "along a": 36, "normal to the ab plane": "over 50"}, "hole_density_of_states_mass_mₑ": 14, "effective_density_of_valence_states_at_300_K_per_cm3": 1.3e+21, "distance_to_the_next_valence_band_of_its_spin_eV": 0.06}, "structure": {"cell": {"a": 7.36, "b": 12.748, "c": 7.933, "beta": 108.02}, "sites": [["K", "2a", 0, 0, 0], ["K", "4g", 0, 0.3328, 0], ["U", "2d", 0, 0.5, 0.5], ["Sb", "4h", 0, 0.1667, 0.5], ["Se", "4i", 0.2327, 0, 0.7106], ["Se", "8j", 0.2389, 0.3312, 0.7102]], "relaxed_in": "r²SCAN+rVV10", "starting_structure": "a calculated one from the Alexandria database"}, "ground_state": {"method": "r²SCAN+rVV10", "program": "dft", "energy_above_hull_meV_per_atom": 42, "magnetic_order": "antiferromagnetic"}, "notes_on_the_results": {"notes": ["Spin–orbit coupling, which is left out, takes much of r²SCAN+rVV10's gap, so the real masses may be far from these, and even several times lighter.", "Holes: 29.6 mₑ along b, 35.7 along a and 970 normal to the ab plane, with a harmonic mean of 47.7. Their density-of-states mass, with all bands and valleys, is 14.2 mₑ. At the edge's own wavevector, the next band of its spin lies 0.13 eV lower. Among the states within 0.1 eV of the edge, that vertical distance falls to about 0.06 eV.", "The gap of these bands, 0.30 eV, is well under HSE06's, 1.09, so their edges may be other states than the real ones, or have other shapes.", "The magnetic cell is twice as large as the crystal's primitive cell. That folds the bands, so the next band can be the same one, brought from another wavevector."]}, "run_times": {"this_property": ["r²SCAN+rVV10 single point with band energies, 5 runs (24 atoms, 75 k-points, spin-polarised): from 90 s (bands at 46 k-points) to 3.3 min (bands at 298 k-points) on 16 vCPUs (AMD EPYC), summing to 13 min.", "BoltzTraP2, band interpolation and Boltzmann transport (24 atoms, 10 bands, 566 irreducible k-points): 7 s on 4 vCPUs (AMD EPYC).", "Together these used 3.4 vCPU-hours."]}}